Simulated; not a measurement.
{"formula": "BaLa2Ti3O10", "space_group": "Cmcm", "property": "phonon spectrum", "method": {"name": "harmonic phonons by finite displacements in r²SCAN", "program": "Our DFT code for the forces and phonopy 4.13 for the interpolation, with our own scripts for the force constants and sums", "known_error": "In our tests of r²SCAN, 11 of 136 crystals with a measured structure had an imaginary mode, and in 7 crystals whose lowest mode was at 20i to 73i cm⁻¹, VASP's lay within 9 cm⁻¹ of it."}, "notes": ["The force constants are from frozen waves at 6 distinct wavevectors, on a superlattice that is at least 7 Å across.", "The LO–TO splitting is from Born charges and ε∞ found by perturbation theory in our DFT code with r²SCAN.", "The optical frequencies at Γ are without the shift of the longitudinal modes.", "The zone's boundary is listed only where a wave doubles the cell.", "The dispersion's lines are in the reciprocal axes of the conventional cell, and run from Γ up to the wave that doubles the primitive cell. A point with * is interpolated, which is least sure for the lowest branches, and can make a real mode imaginary. At ζ = 0 the longitudinal modes have their shift for that direction. On a superlattice under 10 Å across, a low mode with * can be off by half or more, as one was in our test of HfVGe. Only the lowest and the highest modes are listed, and … stands for the rest.", "A negative frequency is an imaginary one.", "Wavevectors q are in the reciprocal axes of the conventional cell. After ≡ comes the shortest equivalent one.", "The remaining notes are on the crystal's structure and ground state.", "The gap in r²SCAN is typically 20 to 30% too narrow, by our tests."], "caution": "Some of these results are doubtful; see the notes after them.", "structure": {"cell": {"a": 3.914, "b": 28.37, "c": 7.679}, "sites": [["Ba", "4c", 0, 0.2589, 0.25], ["La", "4c", 0, 0.4266, 0.25], ["La", "4c", 0, 0.579, 0.25], ["Ti", "4a", 0, 0, 0], ["Ti", "8f", 0, 0.1473, 0.5039], ["O", "4b", 0, 0.5, 0], ["O", "4c", 0, 0.1456, 0.25], ["O", "4c", 0, 0.875, 0.25], ["O", "4c", 0, 0.9865, 0.25], ["O", "8f", 0, 0.0669, 0.0424], ["O", "8f", 0, 0.2081, 0.5433], ["O", "8f", 0, 0.367, 0.0064]], "relaxed_in": "r²SCAN", "starting_structure": "a calculated one from the Materials Project"}, "values": {"has_imaginary_modes": true, "most_imaginary_frequency_cm-1": -95, "most_imaginary_at": "q = (1/2, 1/2, 0)", "highest_frequency_cm-1": 880, "optical_frequencies_at_gamma_cm-1": [63, 64, 66, 68, 72, 80, 87, 88, 93, 94, 95, 102, 109, 116, 119, 127, 129, 148, 151, 152, 158, 159, 159, 169, 170, 179, 186, 188, 198, 207, 208, 217, 224, 224, 227, 230, 231, 232, 235, 258, 262, 264, 277, 281, 288, 288, 293, 294, 295, 298, 299, 302, 308, 321, 328, 330, 330, 330, 337, 340, 360, 367, 370, 374, 392, 399, 445, 460, 461, 471, 473, 494, 496, 506, 512, 513, 513, 517, 523, 524, 525, 545, 549, 552, 585, 644, 656, 670, 757, 784, 793, 827, 879], "highest_longitudinal_frequency_at_gamma_cm-1": 880, "frequencies_at_zone_boundary_cm-1": {"q = (1/2, 1/2, 0)": [-95, -59, 30, 47, 74, 76, 84, 95, 96, 105, 113, 113, 117, 121, 122, 127, 128, 129, 131, 136, 143, 152, 169, 169, 171, 173, 178, 186, 196, 208, 210, 220, 227, 231, 233, 241, 244, 256, 266, 271, 275, 281, 285, 291, 294, 299, 301, 311, 312, 319, 335, 336, 340, 354, 361, 362, 373, 383, 388, 406, 413, 418, 418, 433, 438, 439, 439, 444, 446, 447, 458, 460, 464, 466, 466, 485, 486, 500, 504, 504, 507, 517, 521, 535, 535, 555, 642, 644, 690, 690, 768, 786, 789, 796, 798, 810], "q = (1/2, 1/2, 1/2)": [24, 24, 57, 57, 89, 89, 90, 90, 99, 99, 102, 102, 113, 113, 126, 126, 130, 130, 134, 134, 149, 149, 173, 173, 193, 193, 204, 204, 207, 207, 224, 224, 243, 243, 250, 250, 262, 262, 262, 262, 268, 268, 285, 285, 294, 294, 314, 314, 331, 331, 337, 337, 367, 367, 378, 378, 386, 386, 389, 389, 392, 392, 402, 402, 418, 418, 420, 420, 445, 445, 453, 453, 467, 467, 477, 477, 496, 496, 508, 508, 510, 510, 536, 536, 540, 540, 672, 672, 680, 680, 793, 793, 794, 794, 796, 796], "q = (1, 0, 0) ≡ (0, 1, 0)": [26, 37, 46, 48, 51, 65, 73, 75, 83, 84, 88, 89, 95, 98, 101, 106, 126, 129, 129, 138, 139, 148, 154, 157, 158, 159, 169, 170, 178, 188, 197, 198, 208, 215, 217, 225, 226, 227, 231, 232, 232, 236, 257, 266, 272, 277, 277, 281, 286, 292, 292, 299, 301, 301, 306, 307, 320, 322, 323, 330, 331, 337, 339, 367, 368, 374, 380, 395, 400, 460, 465, 473, 473, 480, 497, 507, 507, 512, 513, 513, 517, 523, 524, 529, 545, 549, 550, 644, 656, 671, 704, 757, 781, 796, 879, 880], "q = (1, 0, 1/2) ≡ (0, 1, 1/2)": [59, 59, 69, 69, 72, 72, 81, 81, 87, 87, 92, 92, 93, 93, 113, 113, 126, 126, 135, 135, 152, 152, 157, 157, 162, 162, 165, 165, 195, 195, 205, 205, 211, 211, 234, 234, 246, 246, 249, 249, 253, 253, 255, 255, 275, 275, 282, 282, 286, 286, 305, 305, 308, 308, 309, 309, 332, 332, 336, 336, 350, 350, 356, 356, 357, 357, 387, 387, 447, 447, 449, 449, 476, 476, 483, 483, 506, 506, 514, 514, 535, 535, 538, 538, 556, 556, 602, 602, 708, 708, 734, 734, 808, 808, 830, 830], "q = (0, 0, 1/2)": [60, 60, 68, 68, 74, 74, 80, 80, 82, 82, 91, 91, 94, 94, 115, 115, 124, 124, 135, 135, 152, 152, 157, 157, 162, 162, 166, 166, 195, 195, 205, 205, 211, 211, 234, 234, 246, 246, 249, 249, 255, 255, 256, 256, 278, 278, 281, 281, 288, 288, 296, 296, 313, 313, 314, 314, 328, 328, 336, 336, 349, 349, 356, 356, 357, 357, 386, 386, 440, 440, 458, 458, 473, 473, 483, 483, 506, 506, 518, 518, 534, 534, 538, 538, 556, 556, 601, 601, 705, 705, 737, 737, 804, 804, 832, 832]}, "dispersion_cm-1": {"(ζ, 0, 0)": {"ζ = 0": [0, 0, 0, 63, 64, 66, 68, 73, 80, 87, 88, 93, 95, 95, 102, 109, 116, "…", 757, 784, 793, 827, 879], "ζ = 1/2*": [-95, -59, 30, 47, 73, 76, 85, 95, 96, 105, 113, 113, 118, 121, 122, "…", 786, 789, 796, 798, 810], "ζ = 1": [26, 37, 46, 48, 51, 65, 73, 75, 83, 84, 88, 89, 95, 98, 101, "…", 757, 781, 796, 879, 880]}, "(0, ζ, 0)": {"ζ = 0": [0, 0, 0, 63, 64, 66, 68, 72, 87, 88, 93, 94, 95, 102, 109, 113, 116, "…", 757, 784, 793, 879, 880], "ζ = 1/2*": [17, 22, 30, 56, 58, 62, 72, 79, 85, 88, 90, 91, 95, 100, 101, "…", 757, 783, 795, 879, 880], "ζ = 1": [26, 37, 46, 48, 51, 65, 73, 75, 83, 84, 88, 89, 95, 98, 101, "…", 757, 781, 796, 879, 880]}, "(0, 0, ζ)": {"ζ = 0": [0, 0, 0, 63, 64, 66, 72, 78, 80, 88, 93, 94, 95, 102, 104, 116, 119, "…", 757, 786, 793, 827, 879], "ζ = 1/4*": [41, 42, 60, 60, 71, 71, 74, 75, 85, 88, 90, 92, 93, 94, 103, "…", 754, 793, 802, 821, 863], "ζ = 1/2": [60, 60, 68, 68, 74, 74, 80, 80, 82, 82, 91, 91, 93, 93, 115, 115, 124, 124, 135, 135, 152, 152, 157, 157, 162, 162, 166, 166, 195, 195, "…", 601, 601, 705, 705, 737, 737, 804, 804, 832, 832]}}, "density_of_states": {"bin_width_cm-1": 50, "percent_of_modes": [1, 10, 9, 8, 10, 11, 10, 7, 5, 8, 9, 1, 1, 3, 1, 4, 2, 0], "percent_imaginary": 0.3}, "mean_frequency_cm-1": null, "zero_point_energy_meV_per_atom": null, "vibrational_entropy_J_per_K_mol_atoms": null, "isochoric_heat_capacity_J_per_K_mol_atoms": null}, "ground_state": {"method": "r²SCAN", "program": "our DFT code", "energy_above_hull_meV_per_atom": 0, "magnetic_order": "none"}, "notes_on_the_results": {"notes": ["There are imaginary modes at 1 of the 6 wavevectors that were calculated. The lowest calculated mode is 95i cm⁻¹ at q = (1/2, 1/2, 0). It has 94% of its kinetic energy on O. O moves furthest. So the crystal would distort at 0 K, unless zero-point motion prevents it. Heat can make such a structure stable, which harmonic phonons can't show.", "The sums over the modes don't count as values, since they need every mode to be real. With every imaginary mode, which is 0.3% of all, taken as a real one of the same size, the sums over the zone give a mean frequency of 331 cm⁻¹, a zero-point energy of 61.5 meV per atom, and at 298 K an entropy of 21.7 and a heat capacity of 19.7 J/(K·mol of atoms)."]}, "run_times": {"this_property": ["Our DFT code, r²SCAN single point, 139 runs: from 18 s (32 atoms, 80 k-points) to 3.0 min (64 atoms, 40 k-points) on 16 vCPUs (AMD EPYC), summing to 2.6 h.", "Our DFT code, r²SCAN DFPT permittivity and Born charges with their ground state (32 atoms, 60 k-points, further k-points of its own for the field's response): 59 s on 16 vCPUs (AMD EPYC).", "phonopy, phonon spectrum and thermal properties from given force constants (32 atoms): 12 s on 4 vCPUs (AMD EPYC).", "phonopy, phonon density of states from given force constants (32 atoms): 6 s on 4 vCPUs (AMD EPYC).", "phonopy, phonon dispersion from given force constants (32 atoms): 3 s on 4 vCPUs (AMD EPYC).", "Together these used 41 vCPU-hours."]}}